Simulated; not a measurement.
{"formula": "SrLu2O4", "space_group": "Fd-3m", "property": "phonon spectrum", "method": {"name": "harmonic phonons by finite displacements in r²SCAN", "program": "The DFT code for the forces and phonopy 4.13 for the interpolation, with our own scripts for the force constants and sums", "known_error": "In our tests of r²SCAN on insulators without moments, the highest optical frequency at Γ, without any longitudinal shift, was typically 1.3% from the measured one (91 crystals) and the entropy at 298 K 1.2% (62), with nine in ten within about 6 and 4%, but one soft polar mode was 30% too low."}, "notes": ["The force constants are from frozen waves at 3 distinct wavevectors, on a superlattice that is at least 13 Å across.", "The LO–TO splitting is from Born charges and ε∞ found by perturbation theory with r²SCAN.", "The sums over the modes are given whether or not the crystal survives to each temperature, and leave out anharmonicity and thermal expansion.", "An instability between the calculated wavevectors could be missed, as could a weak one to a uniform strain.", "The Debye temperature is that of a Debye spectrum with the same mean frequency, and can lie far from the usual one, which rests on the sound waves.", "The dispersion's lines are in the reciprocal axes of the conventional cell, and run from Γ up to the wave that doubles the primitive cell. A point with * is interpolated, which is least sure for the lowest branches, and can make a real mode imaginary. At ζ = 0 the longitudinal modes have their shift for that direction.", "The remaining notes are on the crystal's structure and ground state.", "The gap in r²SCAN is typically 20 to 30% too narrow, by our tests."], "caution": "The crystal's structure or ground state is in some doubt; see the notes after the results.", "values": {"has_imaginary_modes": false, "highest_frequency_cm-1": 592, "optical_frequencies_at_gamma_cm-1": [81, 81, 81, 118, 118, 118, 133, 133, 147, 147, 147, 198, 198, 198, 234, 270, 270, 270, 280, 280, 280, 336, 336, 336, 371, 371, 403, 403, 427, 427, 427, 431, 431, 431, 523, 523, 523, 533, 592], "frequencies_at_zone_boundary_cm-1": {"L": [51, 51, 78, 86, 86, 111, 111, 112, 132, 132, 150, 150, 159, 159, 170, 188, 188, 214, 262, 262, 266, 312, 312, 334, 334, 345, 365, 365, 388, 388, 398, 434, 434, 443, 443, 461, 513, 513, 521, 526, 553, 582], "X": [61, 61, 83, 83, 114, 114, 122, 122, 124, 124, 144, 144, 155, 155, 187, 187, 192, 192, 254, 254, 323, 323, 327, 327, 332, 332, 364, 364, 377, 377, 428, 428, 446, 446, 447, 447, 508, 508, 526, 526, 561, 561]}, "dispersion_cm-1": {"(ζ, 0, 0)": {"ζ = 0": [0, 0, 0, 81, 81, 81, 118, 118, 118, 133, 133, 147, 147, 147, 198, 198, 209, 234, 270, 270, 280, 280, 280, 336, 336, 336, 371, 371, 385, 403, 403, 427, 427, 427, 431, 431, 523, 523, 523, 533, 557, 592], "ζ = 1/2*": [46, 46, 81, 82, 82, 93, 116, 127, 127, 128, 132, 134, 134, 166, 195, 196, 196, 219, 263, 263, 295, 299, 299, 334, 337, 337, 367, 369, 380, 398, 405, 427, 427, 437, 437, 446, 517, 517, 524, 539, 549, 584], "ζ = 1": [61, 61, 83, 83, 114, 114, 122, 122, 124, 124, 144, 144, 155, 155, 187, 187, 192, 192, 254, 254, 323, 323, 327, 327, 332, 332, 364, 364, 377, 377, 428, 428, 446, 446, 447, 447, 508, 508, 526, 526, 561, 561]}, "(ζ, ζ, 0)": {"ζ = 0": [0, 0, 0, 81, 81, 81, 118, 118, 118, 133, 133, 147, 147, 147, 198, 198, 209, 234, 270, 270, 280, 280, 280, 336, 336, 336, 371, 371, 385, 403, 403, 427, 427, 427, 431, 431, 523, 523, 523, 533, 557, 592], "ζ = 1/2*": [46, 68, 85, 87, 87, 109, 111, 115, 121, 127, 140, 144, 156, 173, 181, 186, 187, 212, 265, 284, 287, 294, 308, 318, 340, 345, 365, 370, 381, 388, 406, 424, 437, 442, 445, 456, 511, 515, 522, 543, 543, 579], "ζ = 1": [61, 61, 83, 83, 114, 114, 122, 122, 124, 124, 144, 144, 155, 155, 187, 187, 192, 192, 254, 254, 323, 323, 327, 327, 332, 332, 364, 364, 377, 377, 428, 428, 446, 446, 447, 447, 508, 508, 526, 526, 561, 561]}, "(ζ, ζ, ζ)": {"ζ = 0": [0, 0, 0, 81, 81, 81, 118, 118, 118, 133, 133, 147, 147, 147, 198, 198, 209, 234, 270, 270, 280, 280, 280, 336, 336, 336, 371, 371, 385, 403, 403, 427, 427, 427, 431, 431, 523, 523, 523, 533, 557, 592], "ζ = 1/4*": [32, 32, 76, 79, 88, 88, 118, 118, 124, 124, 133, 141, 155, 155, 195, 195, 199, 224, 267, 267, 273, 294, 294, 335, 335, 340, 369, 369, 391, 393, 393, 432, 432, 437, 437, 442, 519, 519, 524, 531, 554, 587], "ζ = 1/2": [51, 51, 78, 86, 86, 111, 111, 112, 132, 132, 150, 150, 159, 159, 170, 188, 188, 214, 262, 262, 266, 312, 312, 334, 334, 345, 365, 365, 388, 388, 398, 434, 434, 443, 443, 461, 513, 513, 521, 526, 553, 582]}}, "density_of_states": {"bin_width_cm-1": 40, "percent_of_modes": [1, 5, 13, 12, 10, 2, 5, 7, 7, 10, 8, 6, 5, 7, 2]}, "mean_frequency_cm-1": 288, "mean_frequency_by_element_cm-1": {"Sr": 154, "Lu": 135, "O": 398}, "debye_temperature_of_the_mean_frequency_K": 553, "widest_gap_cm-1": 47, "branch_groups": [{"branches": 18, "range_cm-1": [0, 234], "kinetic_energy_percent": {"Lu": 64, "Sr": 32}}, {"branches": 8, "range_cm-1": [254, 346], "kinetic_energy_percent": {"O": 96}}, {"branches": 10, "range_cm-1": [363, 461], "kinetic_energy_percent": {"O": 97}}, {"branches": 6, "range_cm-1": [508, 592], "kinetic_energy_percent": {"O": 97}}], "zero_point_energy_meV_per_atom": 53.6, "vibrational_free_energy_meV_per_atom": {"50 K": 53, "100 K": 51, "200 K": 39, "298 K": 18, "600 K": -83, "1000 K": -275}, "vibrational_entropy_J_per_K_mol_atoms": {"50 K": 2.1, "100 K": 6.8, "200 K": 16.2, "298 K": 23.8, "600 K": 39.6, "1000 K": 51.9}, "isochoric_heat_capacity_J_per_K_mol_atoms": {"50 K": 4.3, "100 K": 9.8, "200 K": 17.3, "298 K": 20.7, "600 K": 23.7, "1000 K": 24.5}, "isochoric_specific_heat_at_298_K_J_per_g_K": 0.289, "mean_on_site_force_constant_N_per_m": {"Sr": 151, "Lu": 238, "O": 160}, "rms_displacement_along_one_axis_at_298_K_Å": {"Sr": 0.079, "Lu": 0.07, "O": 0.081}, "rms_displacement_along_one_axis_at_0_K_Å": {"Sr": 0.038, "Lu": 0.03, "O": 0.055}}, "structure": {"origin_choice": 2, "cell": {"a": 9.608}, "sites": [["Sr", "8a", 0.125, 0.125, 0.125], ["Lu", "16d", 0.5, 0.5, 0.5], ["O", "32e", 0.2677, 0.2677, 0.2677]], "relaxed_in": "r²SCAN", "starting_structure": "a calculated one from the Alexandria database"}, "ground_state": {"method": "r²SCAN", "program": "dft", "energy_above_hull_meV_per_atom": 39, "magnetic_order": "none"}, "notes_on_the_results": {"notes": ["The optical frequencies at Γ are without the shift of the longitudinal modes, which takes none above the highest.", "The zone's boundary is listed only where a wave doubles the cell. The softest mode there has 78% of its kinetic energy on Lu and 12% on O, and moves the atoms mostly across the wavevector.", "The remaining notes are on the crystal's structure and ground state.", "The crystal lies 39 meV per atom above another structure of this formula, one from the Materials Project in space group Pnma."]}, "run_times": {"this_property": ["r²SCAN single point, 5 runs (14 atoms, 4×4×4 k-mesh): 8 to 27 s each on 4 vCPUs (AMD EPYC), summing to 1.8 min.", "r²SCAN single point, 10 runs (28 atoms, 32 k-points): 15 to 19 s each on 16 vCPUs (AMD EPYC), summing to 2.7 min.", "r²SCAN DFPT permittivity and Born charges with their ground state (14 atoms, 4×4×4 k-mesh, further k-points of its own for the field's response): 12 s on 16 vCPUs (AMD EPYC).", "phonopy, phonon spectrum and thermal properties from given force constants (14 atoms): 2 s on 4 vCPUs (AMD EPYC).", "phonopy, phonon density of states from given force constants (14 atoms): 2 s on 4 vCPUs (AMD EPYC).", "phonopy, phonon dispersion from given force constants (14 atoms): 2 s on 4 vCPUs (AMD EPYC).", "Together these used 53 vCPU-minutes."]}}